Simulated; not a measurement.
{"formula": "U3As4", "space_group": "I-43d", "property": "plasma frequency and Fermi velocity", "method": {"name": "r²SCAN", "program": "The DFT code and BoltzTraP2 26.3.1", "known_error": "In our tests on 28 metals, its plasma frequencies missed the measured ones by 13% in the median and were mostly too high, most of all in the magnets Fe and FeSn, at 1.7 and 2.6 times the measured."}, "notes": ["BoltzTraP2 interpolated the bands from 84 irreducible k-points. The sums over the Fermi surface are at 300 K, without spin–orbit coupling. The plasma frequency is Drude's, unscreened. All electrons are taken to have one mean free path λ, which isn't calculated. Correlations that make electrons heavier are left out.", "In reality an actinide's 5f bands are much changed by spin–orbit coupling and by correlation, which are left out, so these figures are only a rough guide wherever those bands reach the Fermi level.", "These are the figures of the magnetic order that is given, and can change much with that order.", "The remaining notes are on the crystal's structure and ground state.", "A partly filled 5f shell has several states in r²SCAN, and a calculation can end in one that is up to 0.1 eV per atom above the lowest, with another gap and another ranking of the magnetic orders. In our tests, r²SCAN's volumes for metals with moments on uranium ran from 4% too small to 7% too large.", "DFT can miss strong correlation in the 5f bands of uranium, so the real states at the Fermi level may be quite different.", "r²SCAN can give a metal moments that are too large, or that the real one lacks, and can choose the wrong order."], "caution": "The crystal's structure or ground state is in some doubt; see the notes after the results.", "values": {"plasma_frequency_eV": 1.0, "rms_fermi_velocity_1e5_m_per_s": 1.46, "resistivity_times_mean_free_path_1e-16_ohm_m2": 74.8, "spin_polarisation_of_current_percent": 100}, "structure": {"cell": {"a": 8.608}, "sites": [["U", "12a", 0.375, 0, 0.25], ["As", "16c", 0.0792, 0.0792, 0.0792]], "relaxed_in": "r²SCAN", "starting_structure": "a calculated one from the Materials Project"}, "ground_state": {"method": "r²SCAN", "program": "dft", "energy_above_hull_meV_per_atom": 0, "magnetic_order": "ferromagnetic"}, "notes_on_the_results": {"notes": ["The mean plasma frequency is 1.00 eV for the majority spin and 0.01 eV for the minority spin, which add in squares. In these sums the two spins have 0.41 and 0.00 states per eV and atom. With one relaxation time, the current's spin polarisation is 100%, in favour of the majority spin.", "The remaining notes are on the crystal's structure and ground state.", "The ground state's moments on uranium are the spins alone, without the orbital moments that spin–orbit coupling brings. The real moments on uranium, and their order, may be quite different, and in many such metals they vanish.", "Spin–orbit coupling takes the ground state's density of states at the Fermi level from 0.45 to 0.60 per eV per atom."]}, "run_times": {"this_property": ["r²SCAN single point with band energies, 5 runs (14 atoms, 7×7×7 k-mesh, spin-polarised): from 95 s (bands at 35 k-points) to 5.4 min (bands at 320 k-points) on 16 vCPUs (AMD EPYC), summing to 15 min.", "BoltzTraP2, band interpolation and Boltzmann transport, 3 runs (14 atoms, 22 bands): from 7 s (84 irreducible k-points) to 10 s (35 irreducible k-points) on 4 vCPUs, summing to 26 s.", "Together these used 3.9 vCPU-hours."]}}